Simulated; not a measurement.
{"formula": "NaPb2LaBr8", "space_group": "P2/m", "property": "band gap", "method": {"name": "HSE06, without phonons or spin–orbit coupling, but for the values that name the coupling", "program": "dft", "known_error": "In our tests on ten halides of Tl or Pb, HSE06 without spin–orbit coupling missed the measured gap by 0.3 eV on average, either way."}, "notes": ["The change that spin–orbit coupling makes to the gap is from HSE06 made self-consistent with it.", "In our tests on five halides of Tl or Pb, HSE06's gap with the coupling was 0.4 to 1.0 eV narrower than the measured one.", "Coordinates of k are in the reciprocal axes of the conventional cell."], "values": {"band_gap_eV": 4.02, "gap_type": "indirect, but nearly direct", "valence_top_at": "zone-boundary point k = (0.5, 0, 0)", "conduction_bottom_at": "zone-boundary point k = (0, 0, 0.5)", "least_direct_gap_eV": 4.04, "least_direct_gap_at": "zone-boundary point k = (0.5, 0, 0)", "band_gap_with_spin_orbit_eV": 3.33, "gap_type_with_spin_orbit": "direct, or nearly so", "least_direct_gap_with_spin_orbit_eV": 3.33}, "structure": {"cell": {"a": 6.716, "b": 8.85, "c": 7.096, "beta": 90.36}, "sites": [["Na", "1a", 0, 0, 0], ["Pb", "2l", 0.5, 0.238, 0.5], ["La", "1b", 0, 0.5, 0], ["Br", "2m", 0.2456, 0, 0.6551], ["Br", "2n", 0.238, 0.5, 0.6523], ["Br", "4o", 0.2475, 0.2511, 0.1451]], "relaxed_in": "r²SCAN+rVV10", "starting_structure": "a calculated one from the Alexandria database"}, "ground_state": {"method": "r²SCAN+rVV10", "program": "dft", "energy_above_hull_meV_per_atom": 65, "band_gap_eV": 3.55, "band_gap_with_spin_orbit_eV": 2.87, "magnetic_order": "none"}, "run_times": {"this_property": ["HSE06 single point with band energies, 2 runs (12 atoms): 12 s (8 k-points, bands at 1 k-point) and 15 s (16 k-points, bands at 7 k-points) on 16 vCPUs (Intel Xeon).", "HSE06+SOC single point with band energies (12 atoms, 8 k-points, bands at 1 k-point): 42 s on 16 vCPUs (Intel Xeon).", "Together these used 18 vCPU-minutes."]}}